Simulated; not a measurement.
{"formula": "K3Y2USe6", "space_group": "C2/m", "property": "effective masses", "method": {"name": "r²SCAN+rVV10 without spin–orbit coupling or phonons, as the bare bands' conductivity masses, averaged over each edge's carriers at 300 K", "program": "The DFT code and BoltzTraP2 26.3.1", "known_error": "We have no test on magnets or on bands as narrow as its holes', whose masses depend strongly on the functional, and whose real carriers often hop as small polarons."}, "notes": ["A carrier's mass is the harmonic mean over directions.", "The distance to the next band is the least at one k-point, among the states within 0.1 eV of the edge.", "A density-of-states mass is that of one band with both spins which would hold as many carriers.", "The moments are held in their order, which a real crystal may have lost at 300 K. Another order, even of nearly the same energy, can halve or double a heavy mass.", "Values are capped at 50 mₑ. A heavier mass is only rough, and the interpolation's noise can make it far too light.", "In reality an actinide's 5f bands are much changed by spin–orbit coupling and by correlation, which are left out, so the figures for any edge that is made of them are only a rough guide.", "Coordinates of k are in the reciprocal axes of the conventional cell.", "The remaining notes are on the crystal's structure and ground state.", "A partly filled 5f shell has several states in r²SCAN, and a calculation can end in one that is up to 0.1 eV per atom above the lowest, with another gap and another ranking of the magnetic orders.", "The ground state's moments on uranium are the spins alone, without the orbital moments that spin–orbit coupling brings. The real moments on uranium, and their order, may be quite different, or they may vanish.", "r²SCAN puts the filled 5f levels of uranium too high and the empty ones too low, so the real gap may be much wider than r²SCAN's.", "The ground state's two gaps alone don't show whether spin–orbit coupling has inverted the bands.", "With spin–orbit coupling a gap in r²SCAN+rVV10 is usually too narrow, unless the bands are inverted, so it needn't be nearer the real one than the gap without.", "r²SCAN+rVV10 can choose the wrong magnetic order, or give one to a crystal that really has none."], "caution": "Some of these results are doubtful; see the notes after them.", "values": {"electron_mass_mₑ": 0.49, "electron_masses_by_direction_mₑ": {"along a": 0.42, "along b": 0.42, "normal to the ab plane": 0.71}, "electron_density_of_states_mass_mₑ": 0.79, "effective_density_of_conduction_states_at_300_K_per_cm3": 1.8e+19, "conduction_bottom_at": "zone-boundary point k = (0, 1, 0)", "distance_to_the_next_conduction_band_of_its_spin_eV": 0.36, "distance_to_the_conduction_bottom_of_the_other_spin_eV": 0.16, "hole_mass_mₑ": 10, "hole_masses_by_direction_mₑ": {"along a": 7.0, "along b": 7.1, "normal to the ab plane": "over 50"}, "hole_density_of_states_mass_mₑ": 7.7, "effective_density_of_valence_states_at_300_K_per_cm3": 5.4e+20, "valence_top_at": "near k = (0.65, 0, −0.52)", "distance_to_the_next_valence_band_of_its_spin_eV": 0.0, "distance_to_the_valence_top_of_the_other_spin_eV": 2.1}, "structure": {"cell": {"a": 7.319, "b": 12.677, "c": 7.945, "beta": 107.89}, "sites": [["K", "2a", 0, 0, 0], ["K", "4g", 0, 0.3346, 0], ["Y", "4h", 0, 0.1668, 0.5], ["U", "2d", 0, 0.5, 0.5], ["Se", "4i", 0.2294, 0, 0.7097], ["Se", "8j", 0.2403, 0.3298, 0.71]], "relaxed_in": "r²SCAN+rVV10", "starting_structure": "a calculated one from the Alexandria database"}, "ground_state": {"method": "r²SCAN+rVV10", "program": "dft", "energy_above_hull_meV_per_atom": 4, "magnetic_order": "ferromagnetic", "kind_of_order_is_decided_in_this_method": false}, "notes_on_the_results": {"notes": ["Spin–orbit coupling, which is left out, takes much of r²SCAN+rVV10's gap, so the real masses may be far from these, and even several times lighter.", "Holes, whose edge lies at a point near k = (0.65, 0, −0.52): 7.05 mₑ along a, 7.11 along b and 210 normal to the ab plane, with a harmonic mean of 10.4. Their density-of-states mass, that of one band with both spins which would hold as many carriers as all their valleys do, is 7.70 mₑ. At the edge's own wavevector, the next band of its spin lies 0.08 eV lower. Among the states within 0.1 eV of the edge, that vertical distance falls to zero. The other spin's edge lies about 2.10 eV lower.", "The gap of these bands, 0.27 eV, is well under HSE06's, 1.17, so their edges may be other states than the real ones, or have other shapes.", "The remaining notes are on the crystal's structure and ground state.", "The magnetic order is undecided, since the lowest states are too close to rank with confidence.", "The gap depends on the order: in r²SCAN+rVV10 and on the same k-points, another state, with opposed spins and no net moment, has a gap that is 0.10 eV wider."]}, "run_times": {"this_property": ["r²SCAN+rVV10 single point with band energies, 7 runs (12 atoms, 192 k-points, spin-polarised): from 80 s (bands at 53 k-points) to 4.0 min (bands at 258 k-points) on 16 vCPUs (Intel Xeon), summing to 17 min.", "BoltzTraP2, band interpolation and Boltzmann transport (12 atoms, 9 bands, 695 irreducible k-points): 27 s on 4 vCPUs (AMD EPYC).", "Together these used 4.7 vCPU-hours."]}}